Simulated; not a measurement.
{"formula": "La5MgIn6", "space_group": "Immm", "property": "electric field gradients and quadrupole couplings", "method": {"name": "r²SCAN", "program": "dft", "known_error": "In our tests on 74 crystals, 83 quadrupole couplings of various elements lay typically 10% from the measured ones, and within 25% four times in five, though small ones can be far off."}, "notes": ["The gradients are for atoms at rest. Vzz is the tensor's principal value of largest size. A coupling is the size of eQVzz/h, for the isotope's tabulated quadrupole moment Q (Stone, IAEA, INDC(NDS)-0833, 2021). A site's number counts its element's sites in the structure's order.", "Spin–orbit coupling is left out, which can move the gradients at and beside In. In our tests it moved some heavy elements' by next to nothing, and Bi's in Bi₂Se₃ by over half.", "At La1, La2, La3 and Mg, a coarser mesh of k-points may change the gradient by up to a quarter, or by 0.04 × 10²¹ V/m² where it is small."], "values": {"sites": {"La1": {"Vzz_1e21_V_per_m2": 8.11, "asymmetry": 0.33, "isotope": "139La", "quadrupole_coupling_size_MHz": 40.4, "highest_NQR_line_MHz": 8.56}, "La2": {"Vzz_1e21_V_per_m2": 3.55, "asymmetry": 0.75, "isotope": "139La", "quadrupole_coupling_size_MHz": 17.7, "highest_NQR_line_MHz": 3.57}, "La3": {"Vzz_1e21_V_per_m2": -2.76, "asymmetry": 0.72, "isotope": "139La", "quadrupole_coupling_size_MHz": 13.7, "highest_NQR_line_MHz": 2.78}, "Mg": {"Vzz_1e21_V_per_m2": 0.51, "asymmetry": 0.34, "isotope": "25Mg", "quadrupole_coupling_size_MHz": 2.47, "highest_NQR_line_MHz": 0.725}, "In1": {"Vzz_1e21_V_per_m2": 7.93, "asymmetry": 0.3, "Vzz_axis": "along a", "isotope": "115In", "quadrupole_coupling_size_MHz": 148, "highest_NQR_line_MHz": 24.5}, "In2": {"Vzz_1e21_V_per_m2": 4.48, "asymmetry": 0.24, "Vzz_axis": "towards a neighbouring Mg", "isotope": "115In", "quadrupole_coupling_size_MHz": 83.6, "highest_NQR_line_MHz": 13.9}}}, "structure": {"cell": {"a": 5.525, "b": 7.752, "c": 16.517}, "sites": [["La", "2a", 0, 0, 0], ["La", "4i", 0, 0, 0.3215], ["La", "4j", 0.5, 0, 0.1624], ["Mg", "2d", 0.5, 0, 0.5], ["In", "4h", 0, 0.2158, 0.5], ["In", "8l", 0, 0.2724, 0.1544]], "relaxed_in": "r²SCAN", "starting_structure": "a calculated one from the Alexandria database"}, "ground_state": {"method": "r²SCAN", "program": "dft", "energy_above_hull_meV_per_atom": 74, "magnetic_order": "none"}, "notes_on_the_results": {"notes": ["By Löwdin's projections, In1's p orbital along the axis of Vzz holds 0.72 electrons, and the two across it 0.75 each on average; In2's p orbital along the axis of Vzz holds 0.76 electrons, and the two across it 0.75 each on average. These counts move charge from anions to cations, so they compare only between sites with like neighbours, and to about 0.03 electron. In our tests an imbalance of under 0.2 electron followed the gradient poorly."]}, "run_times": {"this_property": ["r²SCAN single point with electric field gradients, 2 runs (12 atoms): 14 s (243 k-points) and 22 s (540 k-points) on 16 vCPUs (Intel Xeon).", "r²SCAN single point (12 atoms, 243 k-points): 20 s on 16 vCPUs (Intel Xeon).", "Together these used 15 vCPU-minutes."]}}